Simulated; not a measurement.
{"series": "Responses to fields and strains: Al0.75Sc0.25N with 2 X on cation sites, in a cell of 48 formula units, stress-free", "what_changes": "the element X", "about": "These values are gathered from the members' own records, and the series may have further members that aren't given here. A pair of members is compared in the methods that have both. The methods disagree on it if two put it in opposite orders, each by more than any stated margin, and it's otherwise too close to tell if one is within that margin. Signs are counted likewise. A percentage is null where the mean size is within the margin. Agreement between methods doesn't show that they're right.", "quantities": [{"quantity": "the wurtzite phase's static permittivity along c", "methods_and_checks": ["DFT, for one domain at 0 K, from structures that the learned potential PET-MAD proposed. Each functional has its own relaxations. Against measurements, the static permittivity of stress-free cells in r²SCAN+rVV10 had errors of −35 to +15% (9 values) in AlN and its alloys."], "members": [{"member": "B", "r²SCAN+rVV10": 12.73, "r²SCAN": 12.78, "PBEsol": 13.37, "LDA": 13.1, "HSE06": 12.46}, {"member": "Y", "r²SCAN+rVV10": 12.47, "r²SCAN": 12.5, "PBEsol": 13.35, "LDA": 13.12, "HSE06": 12.37}, {"member": "La", "r²SCAN+rVV10": 12.96, "r²SCAN": 13.02, "PBEsol": 13.87, "LDA": 13.61, "HSE06": 12.81}, {"member": "Lu", "r²SCAN+rVV10": 12.31, "r²SCAN": 12.33, "PBEsol": 13.18, "LDA": 12.96, "HSE06": 12.22}, {"member": "Gd", "r²SCAN+rVV10": 12.48, "r²SCAN": 12.52, "PBEsol": 13.35, "LDA": 13.12, "HSE06": 12.39}, {"member": "In", "r²SCAN+rVV10": 11.98, "r²SCAN": 12.01, "PBEsol": 12.78, "LDA": 12.53, "HSE06": 11.86}], "agreement": {"margin": 0.05, "all methods": {"on_each_member's_sign": {"agree": 6, "disagree": 0}, "on_each_pair's_order": {"agree": 12, "disagree": 0, "too_close_to_tell": 3}}, "r²SCAN against r²SCAN+rVV10": {"on_each_member's_sign": {"agree": 6, "disagree": 0}, "on_each_pair's_order": {"agree": 14, "disagree": 0, "too_close_to_tell": 1}, "mean_difference": 0.0383, "mean_absolute_difference_as_percent_of_the_mean_size": 0.3, "mean_absolute_difference_in_changes_between_members_as_percent_of_their_mean_size": 4.4}, "PBEsol against r²SCAN+rVV10": {"on_each_member's_sign": {"agree": 6, "disagree": 0}, "on_each_pair's_order": {"agree": 12, "disagree": 0, "too_close_to_tell": 3}, "mean_difference": 0.828, "mean_absolute_difference_as_percent_of_the_mean_size": 6.6, "mean_absolute_difference_in_changes_between_members_as_percent_of_their_mean_size": 25.8}, "LDA against r²SCAN+rVV10": {"on_each_member's_sign": {"agree": 6, "disagree": 0}, "on_each_pair's_order": {"agree": 12, "disagree": 0, "too_close_to_tell": 3}, "mean_difference": 0.585, "mean_absolute_difference_as_percent_of_the_mean_size": 4.7, "mean_absolute_difference_in_changes_between_members_as_percent_of_their_mean_size": 27.7}, "HSE06 against r²SCAN+rVV10": {"on_each_member's_sign": {"agree": 6, "disagree": 0}, "on_each_pair's_order": {"agree": 14, "disagree": 0, "too_close_to_tell": 1}, "mean_difference": -0.137, "mean_absolute_difference_as_percent_of_the_mean_size": 1.1, "mean_absolute_difference_in_changes_between_members_as_percent_of_their_mean_size": 17.8}}}, {"quantity": "the wurtzite phase's e33, in C/m²", "methods_and_checks": ["DFT, for one domain at 0 K, from structures that the learned potential PET-MAD proposed. Each functional has its own relaxations. Against measurements, the constants e of stress-free cells in r²SCAN+rVV10 had errors of −13 to +24% (14 values) in AlN and its alloys."], "members": [{"member": "B", "r²SCAN+rVV10": 2.22, "r²SCAN": 2.13, "PBEsol": 2.39, "LDA": 2.52, "HSE06": 2.26}, {"member": "Y", "r²SCAN+rVV10": 2.24, "r²SCAN": 2.17, "PBEsol": 2.38, "LDA": 2.5, "HSE06": 2.27}, {"member": "La", "r²SCAN+rVV10": 2.05, "r²SCAN": 1.98, "PBEsol": 2.19, "LDA": 2.3, "HSE06": 2.07}, {"member": "Lu", "r²SCAN+rVV10": 2.26, "r²SCAN": 2.19, "PBEsol": 2.39, "LDA": 2.52, "HSE06": 2.28}, {"member": "Gd", "r²SCAN+rVV10": 2.19, "r²SCAN": 2.11, "PBEsol": 2.32, "LDA": 2.44, "HSE06": 2.21}, {"member": "In", "r²SCAN+rVV10": 2.12, "r²SCAN": 2.04, "PBEsol": 2.21, "LDA": 2.32, "HSE06": 2.13}], "agreement": {"margin": 0.015, "all methods": {"on_each_member's_sign": {"agree": 6, "disagree": 0}, "on_each_pair's_order": {"agree": 12, "disagree": 1, "too_close_to_tell": 2}}, "r²SCAN against r²SCAN+rVV10": {"on_each_member's_sign": {"agree": 6, "disagree": 0}, "on_each_pair's_order": {"agree": 15, "disagree": 0}, "mean_difference": -0.0767, "mean_absolute_difference_as_percent_of_the_mean_size": 3.5, "mean_absolute_difference_in_changes_between_members_as_percent_of_their_mean_size": 9.7}, "PBEsol against r²SCAN+rVV10": {"on_each_member's_sign": {"agree": 6, "disagree": 0}, "on_each_pair's_order": {"agree": 12, "disagree": 0, "too_close_to_tell": 3}, "mean_difference": 0.133, "mean_absolute_difference_as_percent_of_the_mean_size": 6.1, "mean_absolute_difference_in_changes_between_members_as_percent_of_their_mean_size": 30.6}, "LDA against r²SCAN+rVV10": {"on_each_member's_sign": {"agree": 6, "disagree": 0}, "on_each_pair's_order": {"agree": 13, "disagree": 1, "too_close_to_tell": 1}, "mean_difference": 0.253, "mean_absolute_difference_as_percent_of_the_mean_size": 11.6, "mean_absolute_difference_in_changes_between_members_as_percent_of_their_mean_size": 37.5}, "HSE06 against r²SCAN+rVV10": {"on_each_member's_sign": {"agree": 6, "disagree": 0}, "on_each_pair's_order": {"agree": 13, "disagree": 0, "too_close_to_tell": 2}, "mean_difference": 0.0233, "mean_absolute_difference_as_percent_of_the_mean_size": 1.1, "mean_absolute_difference_in_changes_between_members_as_percent_of_their_mean_size": 12.5}}}, {"quantity": "the wurtzite phase's d33 with its plane clamped, in pm/V", "methods_and_checks": ["DFT, for one domain at 0 K, from structures that the learned potential PET-MAD proposed. Each functional has its own relaxations. Against measurements, the constants d of stress-free cells in r²SCAN+rVV10 had errors of −22 to +28% (9 values) in AlN and its alloys."], "members": [{"member": "B", "r²SCAN+rVV10": 8.93, "r²SCAN": 8.49, "PBEsol": 10.58, "LDA": 10.85, "HSE06": 9.13}, {"member": "Y", "r²SCAN+rVV10": 9.32, "r²SCAN": 8.96, "PBEsol": 11.03, "LDA": 11.24, "HSE06": 9.57}, {"member": "La", "r²SCAN+rVV10": 8.14, "r²SCAN": 7.84, "PBEsol": 9.63, "LDA": 9.75, "HSE06": 8.33}, {"member": "Lu", "r²SCAN+rVV10": 9.48, "r²SCAN": 9.09, "PBEsol": 11.17, "LDA": 11.45, "HSE06": 9.66}, {"member": "Gd", "r²SCAN+rVV10": 8.95, "r²SCAN": 8.61, "PBEsol": 10.57, "LDA": 10.77, "HSE06": 9.17}, {"member": "In", "r²SCAN+rVV10": 8.33, "r²SCAN": 8.0, "PBEsol": 9.56, "LDA": 9.74, "HSE06": 8.44}], "agreement": {"margin": 0.05, "all methods": {"on_each_member's_sign": {"agree": 6, "disagree": 0}, "on_each_pair's_order": {"agree": 13, "disagree": 2}}, "r²SCAN against r²SCAN+rVV10": {"on_each_member's_sign": {"agree": 6, "disagree": 0}, "on_each_pair's_order": {"agree": 14, "disagree": 0, "too_close_to_tell": 1}, "mean_difference": -0.36, "mean_absolute_difference_as_percent_of_the_mean_size": 4.1, "mean_absolute_difference_in_changes_between_members_as_percent_of_their_mean_size": 9.3}, "PBEsol against r²SCAN+rVV10": {"on_each_member's_sign": {"agree": 6, "disagree": 0}, "on_each_pair's_order": {"agree": 13, "disagree": 1, "too_close_to_tell": 1}, "mean_difference": 1.57, "mean_absolute_difference_as_percent_of_the_mean_size": 17.7, "mean_absolute_difference_in_changes_between_members_as_percent_of_their_mean_size": 31.3}, "LDA against r²SCAN+rVV10": {"on_each_member's_sign": {"agree": 6, "disagree": 0}, "on_each_pair's_order": {"agree": 13, "disagree": 0, "too_close_to_tell": 2}, "mean_difference": 1.77, "mean_absolute_difference_as_percent_of_the_mean_size": 20.0, "mean_absolute_difference_in_changes_between_members_as_percent_of_their_mean_size": 39.5}, "HSE06 against r²SCAN+rVV10": {"on_each_member's_sign": {"agree": 6, "disagree": 0}, "on_each_pair's_order": {"agree": 14, "disagree": 0, "too_close_to_tell": 1}, "mean_difference": 0.192, "mean_absolute_difference_as_percent_of_the_mean_size": 2.2, "mean_absolute_difference_in_changes_between_members_as_percent_of_their_mean_size": 8.6}}}, {"quantity": "the wurtzite phase's thickness coupling kt², in %", "methods_and_checks": ["DFT, for one domain at 0 K, from structures that the learned potential PET-MAD proposed. Each functional has its own relaxations. Against measurements, the coupling of stress-free cells in r²SCAN+rVV10 had errors of −4 to +94% (7 values) in AlN and its alloys."], "members": [{"member": "B", "r²SCAN+rVV10": 15.0, "r²SCAN": 13.8, "PBEsol": 17.6, "LDA": 19.1, "HSE06": 15.8}, {"member": "Y", "r²SCAN+rVV10": 15.9, "r²SCAN": 14.9, "PBEsol": 18.2, "LDA": 19.5, "HSE06": 16.5}, {"member": "La", "r²SCAN+rVV10": 12.7, "r²SCAN": 11.9, "PBEsol": 14.7, "LDA": 15.7, "HSE06": 13.2}, {"member": "Lu", "r²SCAN+rVV10": 16.4, "r²SCAN": 15.4, "PBEsol": 18.6, "LDA": 20.1, "HSE06": 16.9}, {"member": "Gd", "r²SCAN+rVV10": 15.0, "r²SCAN": 14.1, "PBEsol": 17.2, "LDA": 18.4, "HSE06": 15.6}, {"member": "In", "r²SCAN+rVV10": 14.3, "r²SCAN": 13.3, "PBEsol": 15.7, "LDA": 16.9, "HSE06": 14.6}], "agreement": {"margin": 0.15, "all methods": {"on_each_member's_sign": {"agree": 6, "disagree": 0}, "on_each_pair's_order": {"agree": 14, "disagree": 1}}, "r²SCAN against r²SCAN+rVV10": {"on_each_member's_sign": {"agree": 6, "disagree": 0}, "on_each_pair's_order": {"agree": 14, "disagree": 0, "too_close_to_tell": 1}, "mean_difference": -0.983, "mean_absolute_difference_as_percent_of_the_mean_size": 6.6, "mean_absolute_difference_in_changes_between_members_as_percent_of_their_mean_size": 9.9}, "PBEsol against r²SCAN+rVV10": {"on_each_member's_sign": {"agree": 6, "disagree": 0}, "on_each_pair's_order": {"agree": 14, "disagree": 0, "too_close_to_tell": 1}, "mean_difference": 2.12, "mean_absolute_difference_as_percent_of_the_mean_size": 14.2, "mean_absolute_difference_in_changes_between_members_as_percent_of_their_mean_size": 29.6}, "LDA against r²SCAN+rVV10": {"on_each_member's_sign": {"agree": 6, "disagree": 0}, "on_each_pair's_order": {"agree": 14, "disagree": 0, "too_close_to_tell": 1}, "mean_difference": 3.4, "mean_absolute_difference_as_percent_of_the_mean_size": 22.8, "mean_absolute_difference_in_changes_between_members_as_percent_of_their_mean_size": 42.1}, "HSE06 against r²SCAN+rVV10": {"on_each_member's_sign": {"agree": 6, "disagree": 0}, "on_each_pair's_order": {"agree": 14, "disagree": 0, "too_close_to_tell": 1}, "mean_difference": 0.55, "mean_absolute_difference_as_percent_of_the_mean_size": 3.7, "mean_absolute_difference_in_changes_between_members_as_percent_of_their_mean_size": 12.4}}}, {"quantity": "the wurtzite phase's C33, in GPa", "methods_and_checks": ["DFT, for one domain at 0 K, from structures that the learned potential PET-MAD proposed. Each functional has its own relaxations. Against measurements, the stiffness of stress-free cells in r²SCAN+rVV10 had errors of −16 to +14% (19 values) in AlN and its alloys."], "members": [{"member": "B", "r²SCAN+rVV10": 249.0, "r²SCAN": 251.0, "PBEsol": 226.0, "LDA": 232.0, "HSE06": 248.0}, {"member": "Y", "r²SCAN+rVV10": 240.0, "r²SCAN": 242.0, "PBEsol": 216.0, "LDA": 222.0, "HSE06": 237.0}, {"member": "La", "r²SCAN+rVV10": 252.0, "r²SCAN": 253.0, "PBEsol": 228.0, "LDA": 236.0, "HSE06": 249.0}, {"member": "Lu", "r²SCAN+rVV10": 239.0, "r²SCAN": 241.0, "PBEsol": 214.0, "LDA": 220.0, "HSE06": 236.0}, {"member": "Gd", "r²SCAN+rVV10": 244.0, "r²SCAN": 245.0, "PBEsol": 220.0, "LDA": 226.0, "HSE06": 241.0}, {"member": "In", "r²SCAN+rVV10": 254.0, "r²SCAN": 255.0, "PBEsol": 231.0, "LDA": 238.0, "HSE06": 252.0}], "agreement": {"margin": 1.5, "all methods": {"on_each_member's_sign": {"agree": 6, "disagree": 0}, "on_each_pair's_order": {"agree": 13, "disagree": 0, "too_close_to_tell": 2}}, "r²SCAN against r²SCAN+rVV10": {"on_each_member's_sign": {"agree": 6, "disagree": 0}, "on_each_pair's_order": {"agree": 14, "disagree": 0, "too_close_to_tell": 1}, "mean_difference": 1.5, "mean_absolute_difference_as_percent_of_the_mean_size": 0.6, "mean_absolute_difference_in_changes_between_members_as_percent_of_their_mean_size": 7.8}, "PBEsol against r²SCAN+rVV10": {"on_each_member's_sign": {"agree": 6, "disagree": 0}, "on_each_pair's_order": {"agree": 14, "disagree": 0, "too_close_to_tell": 1}, "mean_difference": -23.8, "mean_absolute_difference_as_percent_of_the_mean_size": 9.7, "mean_absolute_difference_in_changes_between_members_as_percent_of_their_mean_size": 11.2}, "LDA against r²SCAN+rVV10": {"on_each_member's_sign": {"agree": 6, "disagree": 0}, "on_each_pair's_order": {"agree": 14, "disagree": 0, "too_close_to_tell": 1}, "mean_difference": -17.3, "mean_absolute_difference_as_percent_of_the_mean_size": 7.0, "mean_absolute_difference_in_changes_between_members_as_percent_of_their_mean_size": 19.0}, "HSE06 against r²SCAN+rVV10": {"on_each_member's_sign": {"agree": 6, "disagree": 0}, "on_each_pair's_order": {"agree": 13, "disagree": 0, "too_close_to_tell": 2}, "mean_difference": -2.5, "mean_absolute_difference_as_percent_of_the_mean_size": 1.0, "mean_absolute_difference_in_changes_between_members_as_percent_of_their_mean_size": 11.2}}}]}